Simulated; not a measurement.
{"formula": "ZnBeSe2", "space_group": "Cm", "property": "band gap", "method": {"name": "HSE06, without phonons or spin–orbit coupling, but for the values that name the coupling", "program": "dft", "known_error": "In our tests on 150 semiconductors to which it gave 1 to 4 eV, HSE06 missed the measured gap by 0.3 eV on average, and was up to about 1 eV too narrow in ionic ones."}, "notes": ["In our tests on 16 gaps under 4 eV, HSE06 with the coupling was 0.2 eV narrower than measured on average, and it can be 1 eV narrower in an ionic crystal."], "values": {"band_gap_eV": 3.51, "gap_type": "direct", "valence_top_at": "Γ", "conduction_bottom_at": "Γ", "least_direct_gap_eV": 3.51, "band_gap_with_spin_orbit_eV": 3.41}, "structure": {"cell": {"a": 14.188, "b": 3.81, "c": 6.641, "beta": 117.47}, "sites": [["Zn", "2a", 0, 0, 0], ["Zn", "2a", 0.2423, 0, 0.9102], ["Be", "2a", 0.4933, 0, 0.4895], ["Be", "2a", 0.7495, 0, 0.4188], ["Se", "2a", 0.0499, 0, 0.6962], ["Se", "2a", 0.3108, 0, 0.3231], ["Se", "2a", 0.5685, 0, 0.2525], ["Se", "2a", 0.8082, 0, 0.7921]], "relaxed_in": "r²SCAN", "starting_structure": "a calculated one from the Alexandria database"}, "ground_state": {"method": "r²SCAN", "program": "dft", "energy_above_hull_meV_per_atom": 36, "band_gap_eV": 3.02, "magnetic_order": "none"}, "notes_on_the_results": {"notes": ["The gap with spin–orbit coupling is HSE06's, less the 0.10 eV that the coupling takes from the gap in r²SCAN on this structure."]}, "run_times": {"this_property": ["HSE06 single point with band energies (8 atoms, 36 k-points, bands at 2 k-points): 13 s on 16 vCPUs (AMD EPYC).", "r²SCAN+SOC single point with band energies (8 atoms, 60 k-points, with a search for the band edges over many further k-points): 21 s on 16 vCPUs (AMD EPYC).", "Together these used 9.1 vCPU-minutes.", "Of these, the runs added for a study of the band edges with spin–orbit coupling (methods run: r²SCAN+SOC) used 5.6 vCPU-minutes.", "A calculation may also rest on runs that weren't added for it."]}}